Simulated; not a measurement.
{"formula": "Sr3Ag4Al2", "space_group": "C2/m", "property": "relaxed structure and formation energy", "method": {"name": "r²SCAN", "program": "dft", "known_error": "On alloys and other crystals with few anions or none in our tests, it missed measured formation enthalpies by 0.05 eV per atom and volumes by 1.5% on average. Its competing phases and elements may have used any of our builds. Put on one zero, their energies agreed within 0.13 meV per atom in nine of ten, but about one magnetic run in fifty ended in another state."}, "notes": ["A learned potential took the relaxation's first steps, and DFT finished it. No distortion of lower symmetry was looked for, except any that an order of spins or orbitals brings, so the crystal may be unstable against one.", "The hull is built from a list of measured and predicted phases of these elements, in the same method. Most of those were relaxed by a learned potential and then loosely by DFT, which in a few left the potential's cell as it was.", "In our tests the cohesive energies of 22 transition metals missed by 0.4 eV per atom on average, and a compound carries its elements' errors in proportion.", "The states at the Fermi level are averaged over about 0.1 eV.", "A label such as Sr1 counts that element's sites, in the structure's order.", "The formation energy is relative to fcc Sr (ferromagnetic in r²SCAN, unlike the real metal; the moments lower that metal by about 8 meV per Sr atom), fcc Ag and fcc Al.", "Our list of phases has no other structure of this formula, so none was compared."], "structure": {"cell": {"a": 11.6, "b": 4.727, "c": 9.18, "beta": 111.24}, "sites": [["Sr", "2a", 0, 0, 0], ["Sr", "4i", 0.3696, 0, 0.3069], ["Ag", "4i", 0.1084, 0, 0.4199], ["Ag", "4i", 0.2757, 0, 0.9237], ["Al", "4i", 0.3306, 0, 0.6611]], "relaxed_in": "r²SCAN", "before_relaxation": {"source": "a calculated one from the Alexandria database", "space_group": "C2/m", "cell": {"a": 11.564, "b": 4.804, "c": 9.177, "beta": 110.65}, "sites": [["Sr", "2a", 0, 0, 0], ["Sr", "4i", 0.3676, 0, 0.3075], ["Ag", "4i", 0.1055, 0, 0.4199], ["Ag", "4i", 0.2767, 0, 0.923], ["Al", "4i", 0.3322, 0, 0.6617]]}}, "values": {"formation_energy_eV_per_atom": -0.259, "energy_above_hull_meV_per_atom": 36, "cohesive_energy_eV_per_atom": 2.93, "band_gap_eV": 0.0, "states_at_fermi_level_per_eV_per_atom": 0.54, "unenhanced_sommerfeld_coefficient_mJ_per_K2_per_mol_of_atoms": 1.28, "density_g_per_cm3": 5.3, "volume_Å3_per_atom": 26.07, "magnetic_order": "none", "dimensions_of_bonding": 3, "is_polar": false, "nearest_neighbours_Å": {"Ag–Al": 2.65, "Sr–Ag": 3.21}, "neighbours": {"Sr1": "8 Ag (4 at 3.39, 2 at 3.51 and 2 at 3.60 Å) and 4 Al at 3.83 Å", "Sr2": "8 Ag at 3.21 to 3.54 Å, 4 Al (1 at 3.38, 2 at 3.40 and 1 at 3.44 Å) and 1 Sr at 3.74 Å", "Ag1": "3 Al (2 at 2.65 and 1 at 2.72 Å), 1 Ag at 3.34 Å and 6 Sr at 3.39 to 3.60 Å", "Ag2": "1 Al at 2.71 Å, 2 Ag at 2.92 Å and 6 Sr at 3.21 to 3.51 Å", "Al": "4 Ag (2 at 2.65, 1 at 2.71 and 1 at 2.72 Å), 6 Sr at 3.38 to 3.83 Å and 2 Al at 3.72 Å"}, "lowest_mixture_of_other_formulas": [{"formula": "SrAg", "space_group": "Pnma", "share_of_atoms": 0.444, "formation_energy_eV_per_atom": -0.289, "structure_is_from": "the Materials Project"}, {"formula": "SrAg2Al3", "space_group": "P6/mmm", "share_of_atoms": 0.444, "formation_energy_eV_per_atom": -0.302, "structure_is_from": "Alexandria"}, {"formula": "SrAg2", "space_group": "Imma", "share_of_atoms": 0.111, "formation_energy_eV_per_atom": -0.287, "structure_is_from": "the Materials Project"}], "energy_above_that_mixture_meV_per_atom": 36}, "notes_on_the_results": {"notes": ["No lower state came from starting with parallel spins."]}, "run_times": {"relaxation_and_ground_state": ["The learned potential PET-MAD, first guess at the structure, which DFT may not use (9 atoms): 11 s on 4 vCPUs (AMD EPYC).", "r²SCAN single point, 2 runs (9 atoms): 13 s (144 k-points, light settings) and 24 s (36 k-points, spin-polarised) on 4 vCPUs (AMD EPYC).", "r²SCAN single point, 3 runs (9 atoms): from 8 s to 10 s (both of those: 144 k-points, spin-polarised, light settings) on 16 vCPUs (AMD EPYC), summing to 28 s.", "r²SCAN relaxation (9 atoms, 192 k-points, 5 steps): 14 s on 16 vCPUs (AMD EPYC).", "r²SCAN single point with band energies (9 atoms, 240 k-points, bands at 282 k-points): 18 s on 16 vCPUs (AMD EPYC).", "Together these used 19 vCPU-minutes."]}}